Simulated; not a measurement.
{"formula": "La6Ge2AsTe3", "space_group": "C2/m", "property": "relaxed structure and formation energy", "method": {"name": "r²SCAN+rVV10", "program": "dft"}, "notes": ["A learned potential took the relaxation's first steps, and DFT finished it. No distortion of lower symmetry was looked for, except any that an order of spins or orbitals brings, so the crystal may be unstable against one.", "The values with spin–orbit coupling rest on a further run, with no atom moved. All the others leave it out.", "The hull is built from a list of measured and predicted phases of these elements, in the same method. Most of those were relaxed by a learned potential and then loosely by DFT, which in a few left the potential's cell as it was.", "The states at the Fermi level are averaged over about 0.1 eV.", "A label such as La1 counts that element's sites, in the structure's order.", "Our list of phases has no other structure of this formula, so none was compared."], "values": {"formation_energy_eV_per_atom": -1.647, "energy_above_hull_meV_per_atom": 0, "cohesive_energy_eV_per_atom": 5.32, "band_gap_eV": 0.0, "states_at_fermi_level_per_eV_per_atom": 0.23, "unenhanced_sommerfeld_coefficient_mJ_per_K2_per_mol_of_atoms": 0.55, "density_g_per_cm3": 6.18, "volume_Å3_per_atom": 32.17, "magnetic_order": "none", "formation_energy_with_spin_orbit_eV_per_atom": -1.645, "band_gap_with_spin_orbit_eV": 0.0, "states_at_fermi_level_with_spin_orbit_per_eV_per_atom": 0.24, "dimensions_of_bonding": 3, "is_polar": false, "nearest_neighbours_Å": {"La–Ge": 3.04, "La–As": 3.08, "La–Te": 3.29}, "neighbours": {"La1": "2 Ge at 3.06 Å, 1 As at 3.09 Å and 3 Te (2 at 3.29 and 1 at 3.30 Å)", "La2": "3 Ge (2 at 3.08 and 1 at 3.09 Å) and 3 Te at 3.30 Å", "La3": "1 Ge at 3.04 Å, 2 As at 3.08 Å and 3 Te at 3.29 Å", "Ge": "6 La at 3.04 to 3.09 Å [octahedron, angles 86 to 94°]", "As": "6 La (4 at 3.08 and 2 at 3.09 Å) [AsLa₆ octahedron, angles 86 to 94°]", "Te1 and Te2": "6 La at 3.29 to 3.30 Å [TeLa₆ octahedron, angles 85 to 95°]"}, "lowest_mixture_of_other_formulas": [{"formula": "La8Ge3AsTe4", "space_group": "R-3m", "share_of_atoms": 0.667, "formation_energy_eV_per_atom": -1.612, "structure_is_from": "Alexandria"}, {"formula": "La4GeAsTe2", "space_group": "P2/m", "share_of_atoms": 0.333, "formation_energy_eV_per_atom": -1.716, "structure_is_from": "Alexandria"}], "energy_above_that_mixture_meV_per_atom": 0}, "structure": {"cell": {"a": 19.699, "b": 4.467, "c": 9.058, "beta": 104.38}, "sites": [["La", "4i", 0.162, 0, 0.0986], ["La", "4i", 0.1723, 0, 0.5691], ["La", "4i", 0.4933, 0, 0.7626], ["Ge", "4i", 0.3343, 0, 0.6688], ["As", "2a", 0, 0, 0], ["Te", "2c", 0, 0, 0.5], ["Te", "4i", 0.3343, 0, 0.1665]], "relaxed_in": "r²SCAN+rVV10", "before_relaxation": {"source": "a calculated one from the Alexandria database", "space_group": "C2/m", "cell": {"a": 19.74, "b": 4.481, "c": 9.08, "beta": 104.32}, "sites": [["La", "4i", 0.1618, 0, 0.0977], ["La", "4i", 0.172, 0, 0.5692], ["La", "4i", 0.4937, 0, 0.7627], ["Ge", "4i", 0.3342, 0, 0.6689], ["As", "2a", 0, 0, 0], ["Te", "2c", 0, 0, 0.5], ["Te", "4i", 0.3342, 0, 0.1667]]}}, "notes_on_the_results": {"notes": ["Through its 1 As and 3 Te, La1 shares edges with 5 La, and corners with 10 La (La–As/Te–La 85 to 180°). Through its 3 Te, La2 shares edges with 3 La, and corners with 9 La (La–Te–La 85 to 180°). Through its 2 As and 3 Te, La3 shares edges with 8 La, and corners with 9 La (La–As/Te–La 85 to 180°). That count leaves out Ge.", "The formation energy is relative to double hcp La, diamond Ge, grey As and trigonal Te.", "The relaxed crystal is itself among the listed phases, one from Alexandria.", "No lower state came from starting with parallel spins."], "on_the_method": {"known_error": "On compounds with a large volume per atom in our tests, it missed measured formation enthalpies by 0.06 eV per atom and volumes by 1.7% on average. Its competing phases and elements may have used any of our builds. Put on one zero, their energies agreed within 0.13 meV per atom in nine of ten, but about one magnetic run in fifty ended in another state."}}, "run_times": {"relaxation_and_ground_state": ["The learned potential PET-MAD, first guess at the structure, which DFT may not use (12 atoms): 19 s on 4 vCPUs (AMD EPYC).", "r²SCAN+rVV10 single point (12 atoms, 24 k-points, spin-polarised): 21 s on 4 vCPUs (AMD EPYC).", "r²SCAN+rVV10 single point, 4 runs (12 atoms): from 9 s (96 k-points, light settings) to 23 s (270 k-points) on 16 vCPUs (AMD EPYC), summing to 63 s.", "r²SCAN+rVV10 relaxation (12 atoms, 108 k-points, 5 steps): 20 s on 16 vCPUs (AMD EPYC).", "r²SCAN+rVV10 single point with band energies (12 atoms, 135 k-points, bands at 196 k-points): 2.2 min on 4 vCPUs (Intel Xeon Platinum 8488C).", "r²SCAN+rVV10 single point with density of states (12 atoms, 80 k-points, 640-point k-mesh for the density of states): 4 s on one H100 GPU.", "r²SCAN+rVV10+SOC single point with density of states (12 atoms, 80 k-points, 640-point k-mesh for the density of states): 7 s on one H100 GPU.", "Together these used 33 vCPU-minutes and 11 s of an H100."]}}